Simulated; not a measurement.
{"formula": "V2AlC", "space_group": "P6_3/mmc", "property": "sound speeds, the Debye temperature, and rough estimates of the thermal conductivity", "method": {"name": "Christoffel's equation for sound, starting from the crystal as relaxed in r²SCAN+D4", "program": "dft", "run_in": "r²SCAN+D4", "by_quantity": ["Debye temperature, longitudinal speed of sound, transverse speed of sound: r²SCAN+D4, from the elastic constants"], "in_general": "The elastic constants, from strained cells in the ground state's own method, give the speeds and the Debye temperature. Cahill's model gives the conductivity of a glass, and Slack's formula a rough one for the crystal, with no scattering calculated and the anharmonicity guessed from Poisson's ratio. In our test on 51 measured crystals, with r²SCAN's elastic constants, Slack's was typically off by a factor of 2.6, either way. The ground state's own program gives the stresses. Our own scripts fit the elastic constants to them, and apply the published formulas."}, "values": {"longitudinal_sound_speed_of_a_polycrystal_in_km/s": 8.71, "shear_sound_speed_of_a_polycrystal_in_km/s": 5.32, "Debye_mean_of_the_sound_speeds_in_km/s": 5.87, "highest_sound_speed_in_any_direction_in_km/s": 8.93, "lowest_sound_speed_in_any_direction_in_km/s": 4.94, "acoustic_impedance_of_a_polycrystal_in_MRayl": 43.4, "Debye_temperature_from_the_elastic_constants_in_K": 769, "least_lattice_thermal_conductivity_at_300_K_by_Cahill's_model_in_W/(m_K)": 1.49, "lattice_thermal_conductivity_at_300_K_by_Slack's_formula_in_W/(m_K)": null}, "structure": {"cell": {"a": 2.878, "c": 13.08}, "sites": [["V", "4f", "1/3", "2/3", 0.5858], ["Al", "2c", "1/3", "2/3", 0.25], ["C", "2a", 0, 0, 0]], "relaxed_in": "r²SCAN+D4", "starting_structure": "a calculated one from the Materials Project"}, "notes_on_the_results": {"notes": ["Sound, from the elastic constants by the DFT code's r²SCAN+D4: in a polycrystal 8.71 km/s lengthwise and 5.32 in shear, from a bulk modulus of 190 GPa, a shear modulus of 141 GPa and a density of 4.99 g/cm³. Its acoustic impedance is 43.4 MRayl.", "The three waves' speeds in km/s are 8.50, 5.70 and 5.19 along a; 8.43, 5.70 and 5.70 along c. Over all directions they range from 4.94 to 8.93.", "Debye temperature: 769 K, from a mean speed of 5.87 km/s, which is over the single crystal's directions and weights the slowest waves most.", "Cahill's model gives 1.49 W/(m K) at 300 K for the conductivity that its lattice would have as a glass, which is roughly the least that it could have.", "In r²SCAN+D4 it is a metal, whose electrons carry and scatter heat, so Slack's estimate is left out.", "A scan of these strained cells with the program dftd4 found no sharp step in D4."]}, "run_times": {"this_calculation": ["r²SCAN+D4 relaxation in a fixed cell for the elastic constants, 5 runs (8 atoms, 3,174 k-points): from 10 s (3 steps) to 79 s (4 steps) on 16 vCPUs, summing to 2.8 min.", "dftd4, D4 dispersion coefficients under strain (8 atoms): 1 s on 4 vCPUs (AMD EPYC).", "Together these used 45 vCPU-minutes."]}}